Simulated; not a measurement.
{"formula": "Cu2SbF8", "space_group": "C2/m", "property": "magnetic ground state among collinear orders", "method": {"name": "r²SCAN", "program": "dft", "known_error": "On oxides and halides that come out as metals without a U in our tests, it told rightly whether a magnet has a net moment or is an antiferromagnet in 25 of 44, and gave moments to 32 of 38 that have no magnetic order. Its competing phases and elements may have used any of our builds. Put on one zero, their energies agreed within 0.13 meV per atom in nine of ten, but about one magnetic run in fifty ended in another state."}, "notes": ["The moments are spins alone, and a site's is that within a sphere whose radius is about 0.4 of its atom's shortest bond.", "A label such as F2 counts that element's sites, in the structure's order.", "The values with spin–orbit coupling rest on a further run, with no atom moved and the spins started along c. All the others leave it out.", "Without a U, r²SCAN can turn an insulating oxide or halide with moments into a metal.", "r²SCAN can give a metal moments that are too large, or that the real one lacks, and can choose the wrong order."], "caution": "Some of these results are doubtful; see the notes after them.", "values": {"magnetic_order": "ferromagnetic", "kind_of_order_is_decided_in_this_method": false, "net_moment_μB_per_formula_unit": 1.0, "magnetisation_T": 0.081, "site_moments_μB": {"Cu": 0.43, "F2": 0.07}, "spin_polarisation_at_fermi_level_percent": -100, "whole_band_gap_of_the_insulating_spin_eV": 1.59, "with_spin_orbit": {"sizes_of_spin_moments_μB": {"Cu": 0.43}, "net_spin_moment_μB_per_formula_unit": 0.99}, "without_it_on_the_same_k_points": {"sizes_of_spin_moments_μB": {"Cu": 0.43}, "net_spin_moment_μB_per_formula_unit": 1.0}, "list_of_orders": [{"order": "parallel spins", "energy_meV_per_magnetic_atom": 0}, {"order": "spins opposed in none of the Cu–Cu pairs at 2.94 Å, none at 4.22 Å and half at 4.95 Å", "energy_meV_per_magnetic_atom": 0.2}, {"order": "spins opposed in none of the Cu–Cu pairs at 2.94 Å, none at 4.22 Å and all at 4.95 Å", "energy_meV_per_magnetic_atom": 0.6}, {"order": "spins opposed in all of the Cu–Cu pairs at 2.94 Å, none at 4.22 Å and half at 4.95 Å", "energy_meV_per_magnetic_atom": 1.4}, {"order": "spins opposed in all of the Cu–Cu pairs at 2.94 Å, all at 4.22 Å and all at 4.95 Å", "energy_meV_per_magnetic_atom": 78}]}, "structure": {"cell": {"a": 9.229, "b": 7.428, "c": 4.216, "beta": 90.41}, "sites": [["Cu", "4i", 0.387, 0, 0.7458], ["Sb", "2a", 0, 0, 0], ["F", "4i", 0.1717, 0, 0.7431], ["F", "4i", 0.4007, 0, 0.2489], ["F", "8j", 0.0892, 0.184, 0.2429]], "relaxed_in": "r²SCAN", "starting_structure": "a calculated one from the Alexandria database"}, "ground_state": {"method": "r²SCAN", "program": "dft", "energy_above_hull_meV_per_atom": 83}, "notes_on_the_results": {"notes": ["By their coarse meshes of k-points, the list's energies can be several meV off.", "The polarisation is averaged over about 0.1 eV, and is negative since it favours the minority spin.", "The magnetic order is undecided, since the lowest states are too close to rank with confidence. One of them has opposed spins and no net moment, and the values are for another. The pairs that F bridges at over 140° are Cu–F–Cu at 4.22 Å (173°).", "This is the lowest state found from 14 collinear starts. The list's distances and energies, per Cu, are from rougher runs with fewer k-points, on the structure relaxed from parallel spins. With the two compared states relaxed and with the full k-points, the best other state lies 0.4 meV per Cu higher. The list leaves out further states, from +3.7 up.", "The ground state's Fermi level lies about 0.5 eV above a gap of about 0.3 eV, with 1 electron between them for every 11 atoms. It is a half-metal, with its gap in the majority spin."]}}